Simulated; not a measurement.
{"formula": "CsRb3Zn2Pb2", "space_group": "Pm", "property": "band gap", "method": {"name": "HSE06, without phonons or spin–orbit coupling, but for the values that name the coupling", "program": "dft", "known_error": "In our tests on 27 semiconductors to which it gave under 1 eV, HSE06 missed the measured gap by 0.2 eV on average."}, "notes": ["HSE06's band edges were sought on its k-mesh, at points where the ground state's bands lie at or near their edges, and where its own levels pointed to a narrower gap. So a place that symmetry doesn't fix is usually taken from those bands, and is only rough.", "The change that spin–orbit coupling makes to the gap is from HSE06 made self-consistent with it.", "Coordinates of k are in the reciprocal axes of the conventional cell."], "values": {"band_gap_eV": 0.52, "gap_type": "indirect", "valence_top_at": "near k = (0.34, 0, −0.54)", "conduction_bottom_at": "Γ", "least_direct_gap_eV": 0.59, "least_direct_gap_at": "Γ", "band_gap_with_spin_orbit_eV": 0.48, "least_direct_gap_with_spin_orbit_eV": 0.68}, "structure": {"cell": {"a": 6.959, "b": 6.887, "c": 7.394, "beta": 109.23}, "sites": [["Cs", "1a", 0, 0, 0], ["Rb", "1a", 0.3393, 0, 0.6741], ["Rb", "1b", 0.0487, 0.5, 0.335], ["Rb", "1b", 0.7073, 0.5, 0.6605], ["Zn", "2c", 0.5297, 0.2501, 0.1677], ["Pb", "1a", 0.7513, 0, 0.4246], ["Pb", "1b", 0.2957, 0.5, 0.9183]], "relaxed_in": "r²SCAN", "starting_structure": "a calculated one from the Open Quantum Materials Database"}, "ground_state": {"method": "r²SCAN", "program": "dft", "energy_above_hull_meV_per_atom": 8, "band_gap_eV": 0.52, "band_gap_with_spin_orbit_eV": 0.5, "magnetic_order": "none"}, "notes_on_the_results": {"notes": ["The coupling changes the ground state's gap by at most a third, and on average narrows its direct gaps by under a third of the least one, so the bands are taken not to be inverted by it."]}, "run_times": {"this_property": ["HSE06 single point with band energies, 3 runs (8 atoms): from 13 s (12 k-points, bands at 6 k-points) to 28 s (48 k-points, bands at 4 k-points) on 16 vCPUs (Intel Xeon), summing to 67 s.", "HSE06+SOC single point with band energies (8 atoms, 3×3×3 k-mesh, bands at 3 k-points): 3.2 min on 16 vCPUs (Intel Xeon).", "Together these used 70 vCPU-minutes."]}}